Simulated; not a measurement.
{"formula": "ZnNiP2O7", "space_group": "P-1", "property": "magnetic ordering temperature, exchange couplings and magnons", "method": {"name": "r²SCAN+U (U = 2.4 eV on Ni) fit to collinear orders' energies, with a classical Monte Carlo", "program": "The DFT code and UppASD 6.0.2", "known_error": "On oxides and fluorides with a U it was mostly too low, and came within a quarter of the measured ordering temperature for 7 of 9 in our first test but only 1 of 11 in a second, where it gave 0.1 to 2 times the measured one, and it was far too high for a ferromagnetic iodide."}, "notes": ["The couplings are from the energies of collinear orders, with the relaxed crystal held. 23 runs were made, in cells of up to 44 atoms. The k-meshes have 20 to 48 points.", "The magnons are from linear spin-wave theory without anisotropy.", "The Curie–Weiss temperature is much rougher than an ordering temperature, and can have the wrong sign where couplings compete.", "A coupling's neighbours are the number of such pairs that an atom of its first site has, on average.", "With the same couplings, quantum spins S would have mean-field and Curie–Weiss temperatures (S + 1)/S times as large as these classical ones.", "With a U the couplings and magnons may still be too strong. Classical spins order too low, which can hide that in the temperature.", "The remaining notes are on the crystal's structure and ground state.", "In our tests on oxides of divalent Mn or Ni, the gap in r²SCAN with a U was mostly too narrow, by up to 1.8 eV.", "r²SCAN+U can choose the wrong magnetic order, or give one to a crystal that really has none."], "caution": "The crystal's structure or ground state is in some doubt; see the notes after the results.", "structure": {"cell": {"a": 5.489, "b": 6.316, "c": 7.317, "alpha": 82.45, "beta": 87.28, "gamma": 71.86}, "sites": [["Zn", "2i", 0.1785, 0.3452, 0.3424], ["Ni", "2i", 0.2354, 0.8379, 0.8037], ["P", "2i", 0.2699, 0.8046, 0.3901], ["P", "2i", 0.3083, 0.3134, 0.9058], ["O", "2i", 0.1098, 0.0463, 0.3272], ["O", "2i", 0.1099, 0.6457, 0.4289], ["O", "2i", 0.1395, 0.5494, 0.8334], ["O", "2i", 0.1902, 0.1324, 0.889], ["O", "2i", 0.4058, 0.3082, 0.0993], ["O", "2i", 0.4383, 0.7225, 0.2179], ["O", "2i", 0.438, 0.7923, 0.5545]], "relaxed_in": "r²SCAN+U (U = 2.4 eV on Ni)", "starting_structure": "a calculated one from the Materials Project"}, "values": {"neel_temperature_K": 4.3, "mean_field_temperature_K": 9.2, "curie_weiss_temperature_K": -9.2, "model_keeps_the_order": true, "magnon_bandwidth_meV": 2.4, "fastest_magnon_speed_km_per_s": 1.5, "slowest_magnon_speed_km_per_s": 0.39, "mean_spins_with_what_they_induce_μB": {"Ni": 2.0}, "chief_couplings": [{"pair": "Ni–Ni", "distance_Å": 4.08, "neighbours": 1, "spins": "opposed", "J_meV": -0.15}, {"pair": "Ni–Ni", "distance_Å": 4.98, "neighbours": 1, "spins": "parallel", "J_meV": -0.08}, {"pair": "Ni–Ni", "distance_Å": 5.1, "neighbours": 1, "spins": "parallel", "J_meV": 0.07}, {"pair": "Ni–Ni", "distance_Å": 5.19, "neighbours": 1, "spins": "opposed", "J_meV": -1.2}, {"pair": "Ni–Ni", "distance_Å": 5.49, "neighbours": 2, "spins": "parallel", "J_meV": -0.01}, {"pair": "Ni–Ni", "distance_Å": 6.01, "neighbours": 1, "spins": "parallel", "J_meV": 0.03}, {"pair": "Ni–Ni", "distance_Å": 6.32, "neighbours": 2, "spins": "opposed", "J_meV": -0.5}, {"pair": "Ni–Ni", "distance_Å": 6.96, "neighbours": 2, "spins": "opposed", "J_meV": 0.0}, {"pair": "Ni–Ni", "distance_Å": 7.32, "neighbours": 2, "spins": "opposed", "J_meV": -0.02}]}, "ground_state": {"method": "r²SCAN+U", "program": "dft", "energy_above_hull_meV_per_atom": 16, "magnetic_order": "antiferromagnetic"}, "notes_on_the_results": {"notes": ["They are fitted to E = −Σ J e·e over pairs of unit vectors, so a positive J favours parallel spins. There are 12 couplings, out to 7.6 Å, which take in those of longer bonds. Of the couplings, 3 are too small to tell from none, and taken as none. The fit misses the energies by 0.00 meV per spin, where those energies span 2.4 meV per spin.", "All of one atom's couplings add up to: Ni +2.38 meV. In such a sum each counts as positive where it favours this order. In the model, parallel spins lie 2.4 meV per spin above this order, with the structure held.", "In the model this order is stable against every small turn, so no spiral, canting or other order lies lower.", "The remaining notes are on the crystal's structure and ground state.", "The crystal lies 16 meV per atom above another structure of this formula, one from the Materials Project in space group P2_1/c."]}, "run_times": {"this_property": ["r²SCAN+U single point, 23 runs (spin-polarised): from 9 s (44 atoms, 20 k-points) to 28 s (44 atoms, 36 k-points) on 16 vCPUs (AMD EPYC), summing to 7.4 min.", "UppASD, classical Heisenberg Monte Carlo temperature scan with the model's ground state and spin waves (4 spins and 26 couplings per cell, supercells of some thousands of spins): 21 s on 16 vCPUs (AMD EPYC).", "Together these used 2.1 vCPU-hours."]}}